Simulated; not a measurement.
{"formula": "Mg2CdSeS2", "space_group": "Cmc2_1", "property": "large polarons", "method": {"name": "r²SCAN+rVV10, by Fröhlich's model and Feynman's solution of it, from the band masses, the Born charges and the vibrations at Γ, with the response to a field in r²SCAN", "program": "dft", "known_error": "In our tests on six simple semiconductors and halides, the electrons' coupling lay within 20% of the value that follows from measurements in five (listed by Devreese, arXiv:cond-mat/0004497) and was half of it in CuCl (whose measured phonon we took from memory), and holes, edges of d or f bands and compounds of Pb, Bi or Po weren't tested."}, "notes": ["Spin–orbit coupling is left out. Where an edge is made of the levels of Se, other than s levels, it can change that carrier's mass severalfold, and the other values change with the mass.", "Masses are in electron masses, at the polar phonons' energy from each band edge, and α is the Fröhlich coupling. The model leaves out short-range forces, which can trap a carrier whatever its α.", "Here k is in the reciprocal vectors of the cell that is given.", "The remaining notes are on the crystal's structure and ground state.", "The gap in r²SCAN+rVV10 is typically 20 to 30% too narrow, by our tests."], "values": {"electron_frohlich_coupling": 0.805, "electron_polaron_binding_meV": 32, "electron_polaron_mass_m_e": 0.28, "hole_frohlich_coupling": 2.1, "hole_polaron_binding_meV": 86, "hole_polaron_mass_m_e": 2.9, "mean_longitudinal_polar_phonon_meV": 40}, "structure": {"cell": {"a": 12.379, "b": 7.112, "c": 6.644}, "sites": [["Mg", "8b", 0.1739, 0.1601, 0], ["Cd", "4a", 0, 0.3201, 0.4829], ["Se", "4a", 0, 0.3205, 0.8823], ["S", "8b", 0.1735, 0.1604, 0.3684]], "relaxed_in": "r²SCAN+rVV10", "starting_structure": "a calculated one from the Alexandria database"}, "ground_state": {"method": "r²SCAN+rVV10", "program": "dft", "energy_above_hull_meV_per_atom": 59, "magnetic_order": "none"}, "notes_on_the_results": {"notes": ["ε∞ is 4.46 and ε₀ is 7.28, and 1/ε∞ − 1/ε₀, as a mean over directions, is 0.0869. The longitudinal polar modes that screen most lie between 22 and 50 meV.", "Electrons, at Γ: the conductivity mass is 0.24, and α uses ⟨√m⟩² = 0.24. Summed over the polar modes, α is 0.81, and with a mean phonon of 40 meV the length √(ħ/2mω) is 19.9 Å. The polaron is bound by 32.4 meV, and its mass is 0.28.", "Holes, at Γ: the conductivity mass is 1.9, and α uses ⟨√m⟩² = 1.6, over 3 bands. Summed over the polar modes, α is 2.10, and with a mean phonon of 40 meV the length √(ħ/2mω) is 7.6 Å. The polaron is bound by 86.1 meV, and its mass is 2.9. The bands' mixing, which is left out, would make the polaron heavier. By direction and band, the masses run from about 0.29 to 3.7 or more, so one mass stands for them only roughly. Another valley at a point near k = (1, 0, 0.21), 0.12 eV further from the gap, is left out."]}, "run_times": {"this_property": ["r²SCAN+rVV10 finite-difference Γ-point phonons with their ground state (12 atoms, 72 k-points): 1.9 min on 16 vCPUs (AMD EPYC).", "r²SCAN DFPT permittivity and Born charges with their ground state (12 atoms, 72 k-points, further k-points of its own for the field's response): 50 s on 16 vCPUs (Intel Xeon).", "r²SCAN+rVV10 single point with band energies (12 atoms, 36 k-points, bands at 56 k-points): 11 s on 16 vCPUs (AMD EPYC).", "r²SCAN+rVV10 single point with band energies, 3 runs (12 atoms, 36 k-points, bands at 7 k-points): 15 to 19 s each on 4 vCPUs (AMD EPYC), summing to 49 s.", "Together these used 49 vCPU-minutes."]}}